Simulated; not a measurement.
{"formula": "RbNbTeO6", "space_group": "Imma", "property": "band gap", "method": {"name": "HSE06, without phonons or spin–orbit coupling, but for the values that name the coupling", "program": "dft"}, "notes": ["HSE06's band edges were sought on its k-mesh, at points where the ground state's bands lie at or near their edges, and where its own levels pointed to a narrower gap. So a place that symmetry doesn't fix is usually taken from those bands, and is only rough.", "The change that spin–orbit coupling makes to the gap is from HSE06 made self-consistent with it.", "Coordinates of k are in the reciprocal axes of the conventional cell."], "structure": {"cell": {"a": 7.218, "b": 7.333, "c": 10.311}, "sites": [["Rb", "4e", 0, 0.25, 0.6285], ["Nb", "4a", 0, 0, 0], ["Te", "4c", 0.25, 0.25, 0.25], ["O", "4e", 0, 0.25, 0.3207], ["O", "4e", 0, 0.25, 0.9362], ["O", "16j", 0.195, 0.0636, 0.1279]], "relaxed_in": "r²SCAN", "starting_structure": "a calculated one from the Materials Project"}, "values": {"band_gap_eV": 4.08, "gap_type": "indirect", "valence_top_at": "near k = (0, 0.6, 0)", "conduction_bottom_at": "Γ", "least_direct_gap_eV": 4.41, "least_direct_gap_at": "zone-boundary point k = (0.5, 0, 0.5)", "band_gap_with_spin_orbit_eV": 4.09, "least_direct_gap_with_spin_orbit_eV": 4.41}, "ground_state": {"method": "r²SCAN", "program": "dft", "energy_above_hull_meV_per_atom": 0, "band_gap_eV": 3.08, "band_gap_with_spin_orbit_eV": 3.09, "magnetic_order": "none"}, "notes_on_the_results": {"on_the_method": {"known_error": "In our tests on 35 oxides of early transition metals to which it gave over 4 eV, HSE06's gap was always wider than the measured one, mostly an edge of absorption, by 1.0 eV on average."}}, "run_times": {"this_property": ["HSE06 single point with band energies, 2 runs (18 atoms): 15 s (3×3×3 k-mesh, bands at 7 k-points) and 38 s (16 k-points, bands at 2 k-points) on 16 vCPUs (AMD EPYC).", "HSE06+SOC single point with band energies (18 atoms, 16 k-points, bands at 2 k-points): 70 s on 16 vCPUs (Intel Xeon 6975P-C).", "Together these used 33 vCPU-minutes."]}}